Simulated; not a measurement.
{"formula": "PtGaSb", "space_group": "F-43m", "property": "relaxed structure and formation energy", "method": {"name": "r²SCAN", "program": "our DFT code", "known_error": "On compounds other than oxides and halides in our tests, it missed measured formation enthalpies by 0.06 eV per atom and volumes by 1.6% on average. Its competing phases and elements may have used any of our builds. Put on one zero, their energies agreed within 0.13 meV per atom in nine of ten, but about one magnetic run in fifty ended in another state."}, "notes": ["A learned potential took the relaxation's first steps, and DFT finished it. No distortion of lower symmetry was looked for, except any that an order of spins or orbitals brings, so the crystal may be unstable against one.", "The values with spin–orbit coupling rest on a further run, with no atom moved. All the others leave it out. In our tests on six compounds, our DFT code and VASP differed by 0.01 eV per atom on average in the coupling's effect on the formation energy.", "The hull is built from a list of measured and predicted phases of these elements, in the same method. Most of those were relaxed by a learned potential and then loosely by DFT, which in a few left the potential's cell as it was.", "In our tests the cohesive energies of 22 transition metals missed by 0.4 eV per atom on average, and a compound carries its elements' errors in proportion.", "The states at the Fermi level are averaged over about 0.1 eV.", "The formation energy is relative to fcc Pt, α-Ga and rhombohedral Sb.", "Our list of phases has no other structure of this formula, so none was compared."], "structure": {"cell": {"a": 6.26}, "sites": [["Pt", "4a", 0, 0, 0], ["Ga", "4c", 0.25, 0.25, 0.25], ["Sb", "4d", 0.75, 0.75, 0.75]], "relaxed_in": "r²SCAN", "before_relaxation": {"source": "a calculated one from the Open Quantum Materials Database", "space_group": "F-43m", "cell": {"a": 6.328}, "sites": [["Pt", "4a", 0, 0, 0], ["Ga", "4c", 0.25, 0.25, 0.25], ["Sb", "4d", 0.75, 0.75, 0.75]]}}, "values": {"formation_energy_eV_per_atom": -0.441, "energy_above_hull_meV_per_atom": 139, "cohesive_energy_eV_per_atom": 4.13, "band_gap_eV": 0.0, "states_at_fermi_level_per_eV_per_atom": 0.31, "unenhanced_sommerfeld_coefficient_mJ_per_K2_per_mol_of_atoms": 0.73, "density_g_per_cm3": 10.47, "volume_Å3_per_atom": 20.44, "magnetic_order": "none", "formation_energy_with_spin_orbit_eV_per_atom": -0.425, "band_gap_with_spin_orbit_eV": 0.0, "states_at_fermi_level_with_spin_orbit_per_eV_per_atom": 0.3, "dimensions_of_bonding": 3, "is_polar": false, "nearest_neighbours_Å": {"Pt–Ga": 2.71, "Pt–Sb": 2.71}, "neighbours": {"Pt": "4 Ga at 2.71 Å and 4 Sb at 2.71 Å", "Ga": "4 Pt at 2.71 Å and 6 Sb at 3.13 Å", "Sb": "4 Pt at 2.71 Å and 6 Ga at 3.13 Å"}, "lowest_mixture_of_other_formulas": [{"formula": "PtGa2", "space_group": "Fm-3m", "share_of_atoms": 0.5, "formation_energy_eV_per_atom": -0.63, "structure_is_from": "the Materials Project"}, {"formula": "PtSb2", "space_group": "Pa-3", "share_of_atoms": 0.5, "formation_energy_eV_per_atom": -0.53, "structure_is_from": "the Materials Project"}], "energy_above_that_mixture_meV_per_atom": 139}, "notes_on_the_results": {"notes": ["No lower state came from starting with parallel spins."]}, "run_times": {"relaxation_and_ground_state": ["The learned potential PET-MAD, first guess at the structure, which DFT may not use (3 atoms): 14 s on 4 vCPUs (Intel Xeon).", "Our DFT code, r²SCAN single point, 4 runs (3 atoms): from 5 s (8×8×8 k-mesh, light settings) to 8 s (8×8×8 k-mesh, spin-polarised, light settings) on 4 vCPUs (Intel Xeon), summing to 27 s.", "Our DFT code, r²SCAN relaxation, 2 runs (3 atoms): 9 s (9×9×9 k-mesh, 5 steps) and 14 s (15×15×15 k-mesh, 4 steps) on 4 vCPUs (Intel Xeon).", "Our DFT code, r²SCAN single point with band energies (3 atoms, 9×9×9 k-mesh, bands at 132 k-points): 11 s on 4 vCPUs (Intel Xeon).", "Our DFT code, r²SCAN single point with density of states (3 atoms, 13×13×13 k-mesh): 15 s on 4 vCPUs (Intel Xeon).", "Our DFT code, r²SCAN+SOC single point with density of states (3 atoms, 13×13×13 k-mesh): 11 s on 16 vCPUs (Intel Xeon).", "Together these used 8.9 vCPU-minutes."]}}